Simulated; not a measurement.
{"formula": "HfMn8Al3", "space_group": "P3m1", "property": "plasma frequency and Fermi velocity", "method": {"name": "r²SCAN", "program": "The DFT code and BoltzTraP2 26.3.1", "known_error": "In our tests on 28 metals, its plasma frequencies missed the measured ones by 13% in the median and were mostly too high, most of all in the magnets Fe and FeSn, at 1.7 and 2.6 times the measured."}, "notes": ["BoltzTraP2 interpolated the bands from 1197 irreducible k-points. The sums over the Fermi surface are at 300 K, without spin–orbit coupling, averaged over magnetic domains. The plasma frequency is Drude's, unscreened. All electrons are taken to have one mean free path λ, which isn't calculated. Correlations that make electrons heavier are left out.", "These are the figures of the magnetic order that is given, and can change much with that order.", "The remaining notes are on the crystal's structure and ground state.", "r²SCAN can give a metal moments that are too large, or that the real one lacks, and can choose the wrong order.", "r²SCAN's large moments on Mn made several metals' volumes over 5% too large in our tests."], "caution": "The crystal's structure or ground state is in some doubt; see the notes after the results.", "structure": {"cell": {"a": 5.021, "c": 7.89}, "sites": [["Hf", "1a", 0, 0, 0], ["Mn", "1b", "1/3", "2/3", 0.0799], ["Mn", "1b", "1/3", "2/3", 0.5759], ["Mn", "3d", 0.1597, 0.8403, 0.3297], ["Mn", "3d", 0.5059, 0.4941, 0.8204], ["Al", "1a", 0, 0, 0.639], ["Al", "1c", "2/3", "1/3", 0.1423], ["Al", "1c", "2/3", "1/3", 0.5095]], "relaxed_in": "r²SCAN", "starting_structure": "a calculated one from the Alexandria database"}, "values": {"plasma_frequency_eV": 1.19, "rms_fermi_velocity_1e5_m_per_s": 1.07, "resistivity_times_mean_free_path_1e-16_ohm_m2": 40.5, "lowest_plasma_frequency_eV": 1.14, "highest_plasma_frequency_eV": 1.28, "resistivity_times_mean_free_path_along_best_axis_1e-16_ohm_m2": 37.2, "resistivity_times_mean_free_path_along_worst_axis_1e-16_ohm_m2": 42.5}, "ground_state": {"method": "r²SCAN", "program": "dft", "energy_above_hull_meV_per_atom": 121, "magnetic_order": "antiferromagnetic"}, "notes_on_the_results": {"notes": ["The plasma frequency is 1.14 eV in the ab plane and 1.28 along c, with a root mean square of 1.19. On their own k-mesh, these sums have 0.67 states per eV and atom at the Fermi level.", "The resistivity times λ is 42.5 × 10⁻¹⁶ Ω m² in the ab plane and 37.2 along c, with a harmonic mean of 40.5.", "The remaining notes are on the crystal's structure and ground state.", "A non-collinear magnetic order, of which none was calculated, is likely to be lower.", "In its magnetic order, a distortion strains the crystal by up to 1.5% and shifts atoms by up to 0.07 Å, which is averaged out in the structure that is given."]}, "run_times": {"this_property": ["r²SCAN single point with band energies, 11 runs (24 atoms, 350 k-points, spin-polarised): from 1.7 min (bands at 70 k-points) to 5.8 min (bands at 300 k-points) on 16 vCPUs, summing to 42 min.", "BoltzTraP2, band interpolation and Boltzmann transport, 4 runs (24 atoms, 22 bands): from 5 s (70 irreducible k-points) to 11 s (1,197 irreducible k-points) on 4 vCPUs (Intel Xeon), summing to 27 s.", "Together these used 11 vCPU-hours."]}}